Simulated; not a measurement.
{"formula": "CrZrTi2S6", "space_group": "R3", "property": "magnetic moments under pressure", "method": {"name": "r²SCAN, from cells of slightly less and more volume with the shape and atoms relaxed, at 0 K", "program": "dft", "known_error": "In our tests of r²SCAN on three strongly magnetic metals, the net moment's fall with pressure was within 12% of the measured one in two of them, but three times too small in YFe₂, and in 29 crystals whose d ln m/d ln V was 1 or more, another meta-GGA found no magnetic order in half, and typically differed by a factor of two in the rest."}, "notes": ["The remaining notes are on the crystal's structure and ground state.", "Without a U, r²SCAN can turn an insulating sulfide or selenide with moments into a metal, as r²SCAN did GaV₄S₈ in our tests, though most such metals had no gap in HSE06 either.", "r²SCAN can give a metal moments that are too large, or that the real one lacks, and can choose the wrong order."], "caution": "The crystal's structure or ground state is in some doubt; see the notes after the results.", "structure": {"cell": {"a": 6.159, "c": 17.186}, "sites": [["Cr", "3a", 0, 0, 0], ["Zr", "3a", 0, 0, 0.501], ["Ti", "3a", 0, 0, 0.1812], ["Ti", "3a", 0, 0, 0.676], ["S", "9b", 0.0042, 0.3365, 0.2606], ["S", "9b", 0.0275, 0.679, 0.7557]], "relaxed_in": "r²SCAN", "starting_structure": "a calculated one from the Alexandria database"}, "values": {"log_moment_slope_with_log_volume": 1.26, "hydrostatic_bulk_modulus_GPa": 89.0}, "ground_state": {"method": "r²SCAN", "program": "dft", "energy_above_hull_meV_per_atom": 71, "magnetic_order": "ferrimagnetic", "kind_of_order_is_decided_in_this_method": false}, "notes_on_the_results": {"notes": ["With 2% less and more volume (steps of 0.02 in ln V), and the shape and atoms relaxed, in the same magnetic order, the pressure changes by +1.84 and −1.72 GPa, which is a bulk modulus of 89.0 GPa. Each 1% of volume changes a by 0.38% and c by 0.24%.", "The integral of the spin density's size, which is 0.55 μB per atom, changes by −2.73% when squeezed and by +2.30% when stretched, so d ln m/d ln V is 1.26. The net moment changes by −0.112 and +0.080 μB per formula unit.", "The remaining notes are on the crystal's structure and ground state.", "The magnetic order is undecided, since the lowest states are too close to rank with confidence."]}, "run_times": {"this_property": ["r²SCAN relaxation in a fixed cell, 5 runs (10 atoms, 448 k-points, spin-polarised): from 33 s (4 steps) to 83 s (5 steps) on 16 vCPUs (Intel Xeon), summing to 4.7 min."]}}